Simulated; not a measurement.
{"formula": "TbFe2Ge2", "space_group": "I4/mmm", "property": "electric field gradients and quadrupole couplings", "method": {"name": "r²SCAN", "program": "our DFT code", "known_error": "In our tests on 74 crystals, none a known magnet or with a U, 83 quadrupole couplings lay typically 10% from the measured ones, but small ones can be far off, and in four salts with nearly degenerate d orbitals Fe's Mössbauer splittings were mostly 1.6 to 3 times too large."}, "notes": ["The gradients are for atoms at rest. Vzz is the tensor's principal value of largest size. A coupling is the size of eQVzz/h, for the isotope's tabulated quadrupole moment Q (Stone, IAEA, INDC(NDS)-0833, 2021).", "The gradients are those of the magnetic state, whose order, uneven filling of the orbitals or slight distortion can give a site a gradient or an asymmetry that the structure's symmetry forbids. Where it makes a site's atoms differ, the largest is given. An NQR line leaves out the hyperfine field of that order, which would split it.", "In our tests on five metals of lanthanides with 4f in the core, each relaxed in both codes, our DFT code's and VASP's gradients at atoms other than the lanthanide and Pt differed by up to a quarter, and small ones and their asymmetries by more.", "Any hyperfine field from the 4f moments of Tb is left out.", "The remaining notes are on the crystal's structure and ground state.", "Tb is calculated as trivalent, with its 4f electrons held in the core, so their moment and levels are left out. Its PAW file is pslibrary's, regenerated with an added f projector that was set by agreement with VASP.", "r²SCAN can give a metal moments that are too large, or that the real one lacks, and can choose the wrong order."], "caution": "Some of these results are doubtful; see the notes after them.", "values": {"sites": {"Tb": {"Vzz_1e21_V_per_m2": null}, "Fe": {"Vzz_1e21_V_per_m2": -0.3, "asymmetry": 0.0}, "Ge": {"Vzz_1e21_V_per_m2": 6.73, "asymmetry": 0.0, "Vzz_axis": "along c (towards a neighbouring Ge)", "isotope": "73Ge", "quadrupole_coupling_size_MHz": 31.9, "highest_NQR_line_MHz": 5.32}}}, "structure": {"cell": {"a": 3.923, "c": 10.87}, "sites": [["Tb", "2a", 0, 0, 0], ["Fe", "4d", 0, 0.5, 0.25], ["Ge", "4e", 0, 0, 0.3855]], "relaxed_in": "r²SCAN", "starting_structure": "a calculated one from the Materials Project"}, "ground_state": {"method": "r²SCAN", "program": "our DFT code", "energy_above_hull_meV_per_atom": 0, "magnetic_order_without_4f_moments": "ferromagnetic"}, "notes_on_the_results": {"notes": ["In 10²¹ V/m², Vzz comes out as −2.32 (asymmetry 0.00) at Tb. That isn't given as a value, since the 4f electrons are frozen as a round shell, which leaves out their own gradient.", "By Löwdin's projections, Ge's p orbital along the axis of Vzz holds 0.99 electrons, and the two across it 1.16 each on average. These counts move charge from anions to cations, so they compare only between sites with like neighbours, and to about 0.03 electron. In our tests an imbalance of under 0.2 electron followed the gradient poorly.", "At Fe, a coarser mesh of k-points may change the gradient by up to a quarter, or by 0.04 × 10²¹ V/m² where it is small."]}, "run_times": {"this_property": ["Our DFT code, r²SCAN single point with electric field gradients (5 atoms, 4,500 k-points, spin-polarised): 38 s on 16 vCPUs (AMD EPYC).", "Our DFT code, r²SCAN single point with electric field gradients (5 atoms, 2,048 k-points, spin-polarised): 58 s on 4 vCPUs (AMD EPYC).", "Our DFT code, r²SCAN single point (5 atoms, 1,568 k-points, spin-polarised): 39 s on 4 vCPUs (AMD EPYC).", "Together these used 17 vCPU-minutes."]}}